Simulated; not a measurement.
{"formula": "CsKMgBr4", "space_group": "P2_1/m", "property": "effective masses", "method": {"name": "r²SCAN+rVV10 without spin–orbit coupling or phonons, as the bare bands' conductivity masses, averaged over each edge's carriers at 300 K", "program": "The DFT code and BoltzTraP2 26.3.1", "known_error": "In our tests against HSE06 with spin–orbit coupling, r²SCAN's mean masses were 8% off for the electrons of 12 semiconductors and 13% off for the holes of nine, which were mostly too light."}, "notes": ["A carrier's mass is the harmonic mean over directions.", "The distance to the next band is the least at one k-point, among the states within 0.1 eV of the edge.", "Values are capped at 50 mₑ. A heavier mass is only rough, and the interpolation's noise can make it far too light.", "The remaining notes are on the crystal's structure and ground state.", "The gap of a halide in r²SCAN+rVV10 is typically 25 to 35% too narrow, by our tests."], "values": {"electron_mass_mₑ": 0.37, "electron_masses_by_direction_mₑ": {"at 18° from c": 0.36, "at 18° from the normal to the bc plane": 0.37, "along b": 0.38}, "electron_density_of_states_mass_mₑ": 0.36, "effective_density_of_conduction_states_at_300_K_per_cm3": 5.5e+18, "conduction_bottom_at": "Γ", "distance_to_the_next_conduction_band_eV": 1.56, "hole_mass_mₑ": 1.5, "hole_masses_by_direction_mₑ": {"along b": 0.5, "at 5° from c": 30, "at 5° from the normal to the bc plane": "over 50"}, "hole_density_of_states_mass_mₑ": 5.1, "effective_density_of_valence_states_at_300_K_per_cm3": 2.9e+20, "valence_top_at": "Γ", "distance_to_the_next_valence_band_eV": 0.0}, "structure": {"cell": {"a": 7.06, "b": 7.542, "c": 10.076, "beta": 110.79}, "sites": [["Cs", "2e", 0.2052, 0.25, 0.4199], ["K", "2e", 0.2983, 0.25, 0.9616], ["Mg", "2e", 0.7003, 0.25, 0.8], ["Br", "2e", 0.9091, 0.25, 0.6489], ["Br", "2e", 0.8968, 0.25, 0.058], ["Br", "4f", 0.5323, 0.4921, 0.2523]], "relaxed_in": "r²SCAN+rVV10", "starting_structure": "a calculated one from the Alexandria database"}, "ground_state": {"method": "r²SCAN+rVV10", "program": "dft", "energy_above_hull_meV_per_atom": 45, "magnetic_order": "none"}, "notes_on_the_results": {"notes": ["Holes, whose edge lies at Γ: 0.50 mₑ along b, 29.6 at 5° from c and 93 at 5° from the normal to the bc plane, with a harmonic mean of 1.48. Their density-of-states mass, with all bands and valleys, is 5.15 mₑ. At the edge's own wavevector, the next band lies 0.07 eV lower. Among the states within 0.1 eV of the edge, that vertical distance falls to zero."]}, "run_times": {"this_property": ["r²SCAN+rVV10 single point with band energies, 6 runs (14 atoms, 24 k-points): from 5 s (bands at 35 k-points) to 27 s (bands at 215 k-points) on 16 vCPUs, summing to 2.0 min.", "BoltzTraP2, band interpolation and Boltzmann transport (14 atoms, 8 bands, 729 irreducible k-points): 14 s on 4 vCPUs (Intel Xeon).", "Together these used 32 vCPU-minutes."]}}